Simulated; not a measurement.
{"material": "amorphous Ge₄₄Nb₃₂Si₂₄ oxide", "nominal_atomic_percent": {"Ge": 13.92, "Nb": 10.13, "O": 68.35, "Si": 7.59}, "how_its_cells_were_made": "The learned potential PET-MAD-S 1.6 cooled 6 melts of about 99 atoms (starting temperature 3400 to 4200 K) at 75 to 93 K/ps, with its pressure corrected to DFT's, to 45% of their starting temperature, and then to 300 K in a few ps. VASP, in r²SCAN+rVV10 without spin, then relaxed each glass's atoms and volume at 0 K. Springs kept the hot anions from pairing. So fast a quench leaves more disorder than a real glass has, and the composition may really crystallise or unmix.", "cell": "Number 4 of 6. One cell's values scatter about the glass's.", "atoms_in_the_cell": {"Ge": 14, "Nb": 10, "O": 67, "Si": 7}, "structure": {"method": "A learned potential's quench, last relaxed in r²SCAN+rVV10 by our DFT code.", "cubic_cell_side_angstrom": 11.85, "positions_angstrom": {"Ge": [[7.16, 4.37, 0.67], [11.01, 6.27, 1.84], [3.61, 6.1, 10.07], [6.08, 6.61, 2.01], [7.6, 6.28, 4.77], [4.63, 5.52, 4.41], [5.41, 3.83, 9.78], [3.86, 4.04, 1.84], [8.9, 1.53, 4.45], [9.81, 8.44, 0.15], [7.62, 5.41, 8.74], [10.95, 8.07, 9.14], [5.14, 9.4, 8.34], [2.74, 6.48, 6.91]], "Nb": [[9.98, 2.99, 1.63], [4.22, 0.83, 0.8], [1.36, 10.97, 4.12], [6.73, 7.65, 11.05], [8.81, 10.17, 5.09], [4.19, 9.15, 2.24], [1.42, 1.68, 1.68], [1.91, 9.61, 7.52], [4.47, 0.69, 8.82], [9.12, 4.06, 6.65]], "O": [[8.46, 6.07, 7.31], [8.94, 4.05, 0.46], [8.15, 8.81, 11.63], [9.6, 0.01, 4.98], [6.2, 8.73, 9.53], [7.02, 10.51, 5.48], [11.55, 2.3, 0.94], [2.18, 3.27, 2.16], [0.42, 9.02, 8.46], [3.36, 5.65, 5.56], [5.07, 6.7, 10.8], [7.44, 1.12, 3.59], [10.81, 4.65, 2.33], [8.78, 4.99, 5.03], [9.96, 2.52, 3.53], [11.65, 9.84, 3.79], [4.33, 10.56, 1.18], [2.24, 6.76, 10.92], [8.81, 1.41, 1.36], [2.23, 0.6, 5.12], [3.1, 5.43, 1.1], [0.66, 0.41, 2.93], [7.1, 3.18, 2.03], [5.94, 4.99, 8.54], [2.17, 1.07, 0.17], [7.5, 6.62, 3.09], [4.09, 0.4, 10.58], [3.45, 9.26, 8.72], [10.76, 6.89, 6.47], [10.9, 4.35, 7.13], [4.45, 11.23, 5.64], [3.77, 4.34, 10.14], [4.0, 1.61, 7.08], [4.73, 6.84, 3.24], [9.83, 9.28, 6.3], [6.7, 3.84, 10.92], [4.4, 2.74, 0.75], [9.07, 9.42, 3.43], [3.65, 6.53, 8.38], [3.31, 0.86, 2.36], [1.26, 5.62, 7.11], [5.59, 11.14, 8.38], [9.94, 6.75, 0.54], [0.74, 6.66, 1.25], [7.28, 6.23, 0.6], [7.87, 6.52, 10.02], [2.93, 8.06, 1.33], [10.75, 7.4, 3.17], [5.49, 2.21, 9.14], [2.79, 11.48, 7.67], [5.34, 8.94, 6.64], [8.73, 2.35, 6.01], [6.13, 0.76, 1.28], [2.42, 8.13, 6.47], [8.4, 3.85, 8.39], [9.38, 8.17, 8.38], [5.52, 4.98, 1.46], [4.29, 4.04, 3.57], [8.19, 7.75, 5.58], [1.14, 10.33, 6.0], [2.66, 9.97, 3.35], [5.73, 8.17, 1.2], [5.23, 9.41, 3.91], [10.89, 8.79, 10.68], [10.59, 9.41, 1.37], [6.11, 5.59, 5.37], [11.37, 6.36, 8.96]], "Si": [[5.46, 10.01, 5.39], [9.34, 7.66, 6.81], [11.56, 5.83, 7.42], [3.32, 0.39, 6.26], [2.24, 6.71, 0.72], [7.32, 1.56, 1.99], [10.59, 9.0, 2.93]]}}, "density": {"method": "The volume that VASP's r²SCAN+rVV10 gave after the learned potential's quench.", "known_error": "It was 4% from the measured density (root mean square) in 45 oxide glasses and dense films.", "caution": "Some of these results are doubtful; see the notes after them.", "g_per_cm3": 3.21, "notes_on_the_results": {"caution": ["In this cell, 11% of the volume lies over 2.2 Å from any atom, where another cell of this glass has 3%. Such holes can put the density, the conductivity and the dielectric constants far under a dense film's."]}}, "thermal_conductivity": {"method": "Calculated by the harmonic theory of Allen and Feldman, in r²SCAN+rVV10 without spin, by our plane-wave PAW DFT code. That relaxed the cell's atoms again at its volume, to 0.003 eV/Å, and found its force constants by perturbation theory, at 500 eV and Γ. They were interpolated to 4×4×4 wavevectors, with the long-ranged forces of the Born charges. A mode's diffusivity sums its couplings to the others by the heat flux, and we gave that sum's delta function a Gaussian's standard deviation of 1.2 meV, which is four spacings of the lower half of the modes. The modes have Bose–Einstein statistics, and the structure is frozen at every temperature. Anharmonicity, the long free paths of sound waves, any electrons' heat and a film's interfaces are left out.", "known_error": "It usually reads low, and it failed its check on films. For about 55 bulk oxide glasses at room temperature, it gave a median 0.8 of the measured value, and 0.65 to 1.1 for eight in ten. About a quarter of those were measured as diffusivities, which we multiplied by our own heat capacities. For 19 oxide and nitride films the median was 0.8 too, but that range was 0.5 to 1.6, and it predicted the changes between one laboratory's films no better than assuming none. In–Zn and In–Ga–Zn oxides read 0.45 to 0.75, and no oxide of Hf or Zr could be checked. Other temperatures are nearly unchecked, and the cold values can be much lower still, as Si₃N₄'s was at 100 K.", "at_300_k_w_per_m_k": 0.546, "along_x_y_and_z_at_300_k_w_per_m_k": [0.578, 0.501, 0.558], "by_temperature_w_per_m_k": {"100 K": 0.325, "150 K": 0.413, "200 K": 0.471, "250 K": 0.513, "300 K": 0.546, "400 K": 0.591, "500 K": 0.62, "600 K": 0.638}}, "dielectric_response": {"method": "Perturbation theory in r²SCAN+rVV10 by our DFT code, on a shifted 2×2×2 mesh, with the ions' part from the harmonic modes at Γ. One soft mode can dominate that part in a cell.", "known_error": "These weren't themselves checked against measurements. In 356 oxide cells both constants were a median 2% above those of a method in VASP, whose static constant erred by about 25% against measured oxides. That one was 1.6 to 1.8 times too high for five of nine films with much La or Zr, and only 0.4 to 0.6 of the four highest measured constants, those of Nb₂O₅, SrTa₂O₆, LaLuO₃ and a bismuth borate.", "electronic_dielectric_constant": 2.82, "static_dielectric_constant": 7.85, "mean_born_charges_e": {"Ge": 3.54, "Nb": 5.28, "O": -1.89, "Si": 3.44}}, "run_times": ["r²SCAN+rVV10 relaxation, perturbation theory with a field and Allen–Feldman sums in our DFT code (98 atoms): 958 s on 16 vCPUs (AMD EPYC)."]}